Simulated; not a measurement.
{"formula": "LiCaAl3N4", "space_group": "I4_1/a", "property": "relaxed structure and formation energy", "method": {"name": "r²SCAN", "program": "dft", "known_error": "On compounds other than oxides and halides in our tests, it missed measured formation enthalpies by 0.06 eV per atom and volumes by 1.6% on average. Its competing phases and elements may have used any of our builds. Put on one zero, their energies agreed within 0.13 meV per atom in nine of ten, but about one magnetic run in fifty ended in another state."}, "notes": ["A learned potential took the relaxation's first steps, and DFT finished it. No distortion of lower symmetry was looked for, except any that an order of spins or orbitals brings, so the crystal may be unstable against one.", "The hull is built from a list of measured and predicted phases of these elements, in the same method. Most of those were relaxed by a learned potential and then loosely by DFT, which in a few left the potential's cell as it was.", "A label such as Al1 counts that element's sites, in the structure's order.", "The formation energy is relative to bcc Li, fcc Ca, fcc Al and N₂ molecules.", "Our list of phases has no other structure of this formula, so none was compared.", "The gap in r²SCAN is typically 20 to 30% too narrow, by our tests."], "structure": {"origin_choice": 2, "cell": {"a": 11.144, "c": 12.831}, "sites": [["Li", "16f", 0.0154, 0.1042, 0.3158], ["Ca", "16f", 0.2327, 0.4941, 0.8157], ["Al", "16f", 0.0209, 0.0899, 0.0592], ["Al", "16f", 0.0223, 0.0854, 0.5662], ["Al", "16f", 0.0334, 0.0796, 0.8086], ["N", "16f", 0.0603, 0.4202, 0.9314], ["N", "16f", 0.0654, 0.4072, 0.6908], ["N", "16f", 0.0789, 0.4134, 0.1779], ["N", "16f", 0.0841, 0.4255, 0.4506]], "relaxed_in": "r²SCAN", "before_relaxation": {"source": "a measured one from the Crystallography Open Database", "space_group": "I4_1/a", "origin_choice": 2, "cell": {"a": 11.16, "c": 12.865}, "sites": [["Li", "16f", 0.0152, 0.1047, 0.3158], ["Ca", "16f", 0.2337, 0.4956, 0.814], ["Al", "16f", 0.0208, 0.0902, 0.0594], ["Al", "16f", 0.0219, 0.0857, 0.5662], ["Al", "16f", 0.0332, 0.08, 0.8086], ["N", "16f", 0.0595, 0.4199, 0.9314], ["N", "16f", 0.0649, 0.4066, 0.6907], ["N", "16f", 0.0791, 0.4132, 0.178], ["N", "16f", 0.0846, 0.4256, 0.4508]]}}, "values": {"formation_energy_eV_per_atom": -1.394, "energy_above_hull_meV_per_atom": 11, "cohesive_energy_eV_per_atom": 5.13, "band_gap_eV": 3.56, "gap_is_direct": false, "least_direct_gap_eV": 3.84, "density_g_per_cm3": 3.07, "volume_Å3_per_atom": 11.06, "magnetic_order": "none", "dimensions_of_bonding": 3, "is_polar": false, "nearest_neighbours_Å": {"Al–N": 1.84, "Li–N": 1.97, "Ca–N": 2.53}, "neighbours": {"Li": "4 N at 1.97 to 2.27 Å [LiN₄, with angles of 90 to 122°]", "Ca": "8 N at 2.53 to 2.93 Å [CaN₈ cube]", "Al1": "4 N at 1.84 to 1.95 Å and 2 Al at 2.56 and 2.61 Å [AlN₄, with angles of 94 to 122°]", "Al2 and Al3": "4 N at 1.86 to 1.93 Å and 1 Al at 2.60 to 2.61 Å [AlN₄, with angles of 94 to 122°]", "N1 and N4": "3 Al at 1.86 to 1.95 Å, 1 Li at 1.97 to 2.08 Å and 2 Ca at 2.53 to 2.86 Å", "N2": "3 Al (1 at 1.87 and 2 at 1.88 Å), 1 Li at 2.27 Å and 2 Ca at 2.64 and 2.84 Å", "N3": "3 Al (1 at 1.84, 1 at 1.89 and 1 at 1.93 Å), 1 Li at 2.07 Å and 2 Ca at 2.56 and 2.93 Å"}, "shortest_distances_of_other_pairs_Å": {"Li–Al": 2.63, "Ca–Al": 3.05, "Li–Ca": 3.12, "Ca–Ca": 3.22, "Li–Li": 3.27}, "lowest_mixture_of_other_formulas": [{"formula": "LiCaAlN2", "space_group": "P2_1/c", "share_of_atoms": 0.556, "formation_energy_eV_per_atom": -1.225, "structure_is_from": "the Materials Project"}, {"formula": "AlN", "space_group": "P6_3mc", "share_of_atoms": 0.444, "formation_energy_eV_per_atom": -1.631, "structure_is_from": "the Materials Project"}], "energy_above_that_mixture_meV_per_atom": 11}, "measured": ["Measured at an unlisted temperature: a = 11.160 Å and c = 12.865 Å (Pust et al., Chemistry of Materials, 2014; COD 4001979). The relaxed volume is 0.6% smaller. In the measured cell, the relaxed fractional coordinates put every atom within 0.03 Å of its measured place.", "Measured: volume 11.13 Å³/atom (293 K, diffraction)."], "notes_on_the_results": {"notes": ["Through its 4 N, Li shares edges with 3 Ca and 2 Al, and corners with 2 Ca and 8 Al. Through its 8 N, Ca shares faces with 2 Ca, edges with 3 Li and 9 Al, and corners with 2 Li and 6 Al. Through its 4 N, Al1 shares edges with 3 Ca and 2 Al, and corners with 4 Li, 2 Ca and 4 Al (Al–N–Al 110 to 162°). Through their 4 N, Al2 and Al3 each share edges with 1 Li, 3 Ca and 1 Al, and corners with 2 Li, 2 Ca and 6 Al (Al–N–Al 108 to 166°).", "The relaxed crystal is itself among the listed phases, one from the Materials Project, and the Materials Project or the COD lists a sample in its space group.", "No moments survive from a start with parallel spins.", "The band gap is indirect, from a point near k = (0, 0, 0.83) to Γ. The least direct gap lies at a point near k = (0, 0, 0.33). Here k is in the reciprocal axes of the conventional cell."]}, "run_times": {"relaxation_and_ground_state": ["The learned potential PET-MAD, first guess at the structure, which DFT may not use (72 atoms): 25 s on 4 vCPUs (AMD EPYC).", "r²SCAN single point, 2 runs (72 atoms): 14 s (16 k-points, spin-polarised) and 15 s (4×4×4 k-mesh) on 16 vCPUs (AMD EPYC).", "r²SCAN relaxation (72 atoms, 16 k-points, 5 steps): 17 s on 16 vCPUs (AMD EPYC).", "r²SCAN single point with band energies, 4 runs (72 atoms, 16 k-points): from 13 s (bands at 6 k-points) to 28 s (bands at 30 k-points) on 16 vCPUs (AMD EPYC), summing to 76 s.", "Together these used 34 vCPU-minutes."]}}